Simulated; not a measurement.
{"formula": "AgFeSe2", "space_group": "I-42d", "property": "the gap and the moments in a hybrid functional", "method": {"name": "a hybrid functional, starting from the crystal as relaxed in r²SCAN", "program": "dft", "settings": {"hybrid": "PBE0"}, "run_in": "PBE0", "as_run": ["The DFT code calculated the crystal as relaxed in r²SCAN, with no atom moved and in its magnetic order, in PBE0, which has 25% exact exchange at every range, with the rest of exchange and correlation from PBE."], "in_general": "Bands and any moments are made self-consistent in the hybrid from the ground state's magnetic order, with atoms held and without spin–orbit coupling. The less a crystal screens, the more exact exchange it needs. In our tests against 125 nonmagnetic solids' measured gaps, HSE06 was mostly nearer where PBE0 gave under 5 eV, which averaged 0.5 too wide. PBE0 was nearer above. Beyond 6.5 eV both fell short. The DFT code gives the levels and the moments, and our own scripts find the band edges among them."}, "notes": ["The DFT code calculated the crystal as relaxed in r²SCAN, with no atom moved and in its magnetic order, in PBE0, which has 25% exact exchange at every range, with the rest of exchange and correlation from PBE."], "structure": {"cell": {"a": 5.924, "c": 10.952}, "sites": [["Ag", "4a", 0, 0, 0], ["Fe", "4b", 0, 0, 0.5], ["Se", "8d", 0.2891, 0.25, 0.125]], "relaxed_in": "r²SCAN", "starting_structure": "a calculated one from the Alexandria database"}, "values": {"band_gap_by_PBE0_in_eV": 2.38}, "notes_on_the_results": {"notes": ["Band gap (PBE0): 2.38 eV, indirect, from the zone-boundary point k = (0.5, 0.5, 0) to the zone-boundary point k = (0, 0, 1). The least direct gap is 2.49 eV, at the zone-boundary point k = (0.5, 0.5, 0). r²SCAN's own gap is 0.68 eV, and its least direct gap is 0.96 eV. Here k is in the reciprocal axes of the conventional cell.", "Moments in PBE0: Fe 3.71 (3.45 before) μB, with a net moment of 0.00 μB per formula unit."]}, "run_times": {"this_calculation": ["PBE0 single point (8 atoms, 32 k-points, spin-polarised): 41 s on 16 vCPUs (Intel Xeon).", "PBE0 single point with band energies (8 atoms, 32 k-points, bands at 5 k-points, spin-polarised): 45 s on 16 vCPUs (AMD EPYC).", "Together these used 23 vCPU-minutes."]}}